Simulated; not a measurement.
{"formula": "Fe7Ge3", "space_group": "C2/m", "property": "plasma frequency and Fermi velocity", "method": {"name": "r²SCAN", "program": "The DFT code and BoltzTraP2 26.3.1", "known_error": "In our tests on 28 metals, its plasma frequencies missed the measured ones by 13% in the median and were mostly too high, most of all in the magnets Fe and FeSn, at 1.7 and 2.6 times the measured."}, "notes": ["BoltzTraP2 interpolated the bands from 3774 irreducible k-points. The sums over the Fermi surface are at 300 K, without spin–orbit coupling. The plasma frequency is Drude's, unscreened. All electrons are taken to have one mean free path λ, which isn't calculated. Correlations that make electrons heavier are left out.", "These are the figures of the magnetic order that is given, and can change much with that order.", "The remaining notes are on the crystal's structure and ground state.", "r²SCAN puts the magnetic metals Cr, Fe and Co too low in energy beside many of their compounds, so one that has been made can seem unstable, most of all where that element is among its competing phases.", "r²SCAN can give a metal moments that are too large, or that the real one lacks, and can choose the wrong order."], "caution": "The crystal's structure or ground state is in some doubt; see the notes after the results.", "structure": {"cell": {"a": 13.385, "b": 3.663, "c": 5.261, "beta": 103.15}, "sites": [["Fe", "2a", 0, 0, 0], ["Fe", "4i", 0.1992, 0, 0.6162], ["Fe", "4i", 0.4031, 0, 0.69], ["Fe", "4i", 0.3974, 0, 0.1846], ["Ge", "2c", 0, 0, 0.5], ["Ge", "4i", 0.1944, 0, 0.1306]], "relaxed_in": "r²SCAN", "starting_structure": "a calculated one from the Alexandria database"}, "values": {"plasma_frequency_eV": 4.79, "rms_fermi_velocity_1e5_m_per_s": 4.66, "resistivity_times_mean_free_path_1e-16_ohm_m2": 11.8, "lowest_plasma_frequency_eV": 4.33, "highest_plasma_frequency_eV": 5.11, "resistivity_times_mean_free_path_along_best_axis_1e-16_ohm_m2": 10.9, "resistivity_times_mean_free_path_along_worst_axis_1e-16_ohm_m2": 13.5, "spin_polarisation_of_current_percent": 63}, "ground_state": {"method": "r²SCAN", "program": "dft", "energy_above_hull_meV_per_atom": 61, "magnetic_order": "ferromagnetic"}, "notes_on_the_results": {"notes": ["The plasma frequency is 5.11 eV at 5° from c, 4.90 along b and 4.33 at 5° from the normal to the bc plane, with a root mean square of 4.79.", "The resistivity times λ is 10.9 × 10⁻¹⁶ Ω m² at 4° from c, 11.4 along b and 13.5 at 4° from the normal to the bc plane, with a harmonic mean of 11.8.", "The mean plasma frequency is 4.33 eV for the majority spin and 2.05 eV for the minority spin, which add in squares. In these sums the two spins have 0.18 and 0.33 states per eV and atom, with root-mean-square velocities of 7.12 and 2.47 × 10⁵ m/s. With one relaxation time, the current's spin polarisation is 63%, in favour of the majority spin.", "The remaining notes are on the crystal's structure and ground state.", "The crystal's relaxation moved far from the starting structure."]}, "run_times": {"this_property": ["r²SCAN single point with band energies, 16 runs (10 atoms, 756 k-points, spin-polarised): from 26 s (bands at 439 k-points) to 49 s (bands at 472 k-points) on 16 vCPUs (AMD EPYC), summing to 10 min.", "BoltzTraP2, band interpolation and Boltzmann transport, 3 runs (10 atoms, 12 bands): from 16 s (432 irreducible k-points) to 29 s (1,318 irreducible k-points) on 4 vCPUs (AMD EPYC), summing to 63 s.", "BoltzTraP2, band interpolation and Boltzmann transport (10 atoms, 12 bands, 3,774 irreducible k-points): 59 s on 32 vCPUs (AMD EPYC).", "Together these used 3.3 vCPU-hours."]}}